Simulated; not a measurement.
{"formula": "C15H14O5", "space_group": "P-1", "property": "relaxed structure and formation energy", "method": {"name": "r²SCAN+rVV10", "program": "dft", "known_error": "On molecular and organic crystals with hydrogen in our tests, none with a Hubbard U, it put 14 formation energies 0.1 eV per atom below their measured enthalpies, and made volumes 5% too small, on average. Its competing phases and elements may have used any of our builds. Put on one zero, their energies agreed within 0.13 meV per atom in nine of ten, but about one magnetic run in fifty ended in another state."}, "notes": ["The hull is built from a list of measured and predicted phases of these elements, in the same method. Most of those were relaxed by a learned potential and then loosely by DFT, which in a few left the potential's cell as it was.", "The formation energy leaves out zero-point energy, which matters with so much hydrogen.", "The cohesive energy is relative to free atoms, and not to free molecules.", "An organic compound can lie far above the hull and still keep, since its bonds change only over high barriers.", "The groups are judged by their atoms' distances, and leave out bonds to metals.", "A label such as C1 counts that element's sites, in the structure's order.", "The formation energy is relative to graphite, H₂ molecules and O₂ molecules.", "Our list of phases has no other structure of this formula, so none was compared.", "In a crystal of molecules, the gap in r²SCAN+rVV10 was typically 35 to 45% narrower than by G₀W₀ in our tests."], "values": {"formation_energy_eV_per_atom": -0.273, "energy_above_hull_meV_per_atom": 236, "cohesive_energy_eV_per_atom": 5.06, "band_gap_eV": 2.74, "gap_is_direct": false, "least_direct_gap_eV": 2.76, "density_g_per_cm3": 1.48, "volume_Å3_per_atom": 9.06, "magnetic_order": "none", "covalent_groups_of_non_metals_per_formula_unit": {"C15H14O5": 1}, "dimensions_of_bonding": 0, "is_polar": false, "nearest_neighbours_Å": {"H–O": 1.02, "C–H": 1.08, "C–O": 1.23, "C–C": 1.38}, "neighbours": {"C1, C2, C5, C6, C8, C9 and C10": "1 H at 1.08 to 1.09 Å and 2 C at 1.38 to 1.40 Å (C–C–C 119 to 122°)", "C3, C7, C11 and C14": "1 O at 1.35 to 1.39 Å and 2 C at 1.38 to 1.41 Å", "C4": "3 C (1 at 1.40, 1 at 1.41 and 1 at 1.47 Å)", "C12 and C13": "3 H at 1.08 to 1.10 Å and 1 O at 1.42 Å", "C15": "2 O at 1.23 and 1.32 Å (122° apart) and 1 C at 1.47 Å", "H1, H2, H3, H4, H5, H6, H7, H8, H9, H10, H11, H12 and H13": "1 C at 1.08 to 1.10 Å", "H14": "1 O at 1.02 Å, facing 1 O at 1.54 Å (O–H···O 174°)", "O1, O2 and O3": "2 C at 1.35 to 1.42 Å (117° apart)", "O4": "1 H at 1.02 Å and 1 C at 1.32 Å", "O5": "1 C at 1.23 Å"}, "lowest_mixture_of_other_formulas": [{"formula": "H2O", "space_group": "R-3", "share_of_atoms": 0.441, "formation_energy_eV_per_atom": -1.067, "structure_is_from": "the Materials Project"}, {"formula": "C", "share_of_atoms": 0.412}, {"formula": "CH4", "space_group": "I-43m", "share_of_atoms": 0.147, "formation_energy_eV_per_atom": -0.258, "structure_is_from": "the Materials Project"}], "energy_above_that_mixture_meV_per_atom": 236}, "structure": {"cell": {"a": 7.677, "b": 8.379, "c": 10.94, "alpha": 76.87, "beta": 81.42, "gamma": 64.16}, "sites": [["C", "2i", 0.0761, 0.1691, 0.091], ["C", "2i", 0.0815, 0.843, 0.2225], ["C", "2i", 0.0943, 0.0177, 0.8172], ["C", "2i", 0.0984, 0.8517, 0.8859], ["C", "2i", 0.2504, 0.0312, 0.1308], ["C", "2i", 0.2512, 0.8676, 0.1965], ["C", "2i", 0.2563, 0.1984, 0.716], ["C", "2i", 0.2515, 0.3318, 0.7719], ["C", "2i", 0.2604, 0.2179, 0.5857], ["C", "2i", 0.2522, 0.4899, 0.6958], ["C", "2i", 0.2584, 0.376, 0.5101], ["C", "2i", 0.2488, 0.8045, 0.5367], ["C", "2i", 0.2572, 0.2788, 0.323], ["C", "2i", 0.2556, 0.5133, 0.5662], ["C", "2i", 0.2765, 0.7007, 0.935], ["H", "2i", 0.0699, 0.2984, 0.0408], ["H", "2i", 0.0865, 0.7153, 0.275], ["H", "2i", 0.113, 0.8624, 0.5928], ["H", "2i", 0.1322, 0.2483, 0.3585], ["H", "2i", 0.2498, 0.3135, 0.8731], ["H", "2i", 0.2491, 0.595, 0.739], ["H", "2i", 0.2627, 0.1106, 0.5455], ["H", "2i", 0.2443, 0.3383, 0.2239], ["H", "2i", 0.2572, 0.9052, 0.456], ["H", "2i", 0.3834, 0.0506, 0.1117], ["H", "2i", 0.385, 0.7569, 0.2295], ["H", "2i", 0.371, 0.7601, 0.5954], ["H", "2i", 0.3915, 0.1554, 0.3352], ["H", "2i", 0.3803, 0.4572, 0.0268], ["O", "2i", 0.2604, 0.4113, 0.3832], ["O", "2i", 0.2561, 0.6614, 0.4847], ["O", "2i", 0.2636, 0.0372, 0.7904], ["O", "2i", 0.2514, 0.5561, 0.9959], ["O", "2i", 0.4369, 0.7055, 0.9206]], "relaxed_in": "r²SCAN+rVV10", "before_relaxation": {"source": "a measured one from the Crystallography Open Database", "space_group": "P-1", "cell": {"a": 7.92, "b": 8.55, "c": 11.36, "alpha": 76.02, "beta": 82.46, "gamma": 64.2}, "sites": [["C", "2i", 0.0656, 0.172, 0.0893], ["C", "2i", 0.0778, 0.8543, 0.2276], ["C", "2i", 0.0937, 0.0098, 0.8124], ["C", "2i", 0.1019, 0.8482, 0.8841], ["C", "2i", 0.2344, 0.0389, 0.1292], ["C", "2i", 0.2392, 0.88, 0.1983], ["C", "2i", 0.2517, 0.1894, 0.7115], ["C", "2i", 0.2527, 0.3147, 0.7668], ["C", "2i", 0.2543, 0.2141, 0.5856], ["C", "2i", 0.2544, 0.4711, 0.6946], ["C", "2i", 0.2548, 0.3701, 0.5144], ["C", "2i", 0.2548, 0.7853, 0.5412], ["C", "2i", 0.256, 0.2846, 0.328], ["C", "2i", 0.2555, 0.5, 0.57], ["C", "2i", 0.2768, 0.6981, 0.9336], ["H", "2i", 0.0624, 0.2791, 0.0431], ["H", "2i", 0.082, 0.745, 0.277], ["H", "2i", 0.1437, 0.8277, 0.5913], ["H", "2i", 0.1459, 0.2631, 0.3521], ["H", "2i", 0.2522, 0.2958, 0.8509], ["H", "2i", 0.2548, 0.5572, 0.7312], ["H", "2i", 0.2557, 0.1265, 0.5498], ["H", "2i", 0.2564, 0.33, 0.2421], ["H", "2i", 0.256, 0.881, 0.4767], ["H", "2i", 0.3443, 0.0551, 0.1102], ["H", "2i", 0.354, 0.791, 0.23], ["H", "2i", 0.3636, 0.7402, 0.5892], ["H", "2i", 0.3659, 0.1755, 0.3482], ["H", "2i", 0.3679, 0.4819, 0.0146], ["O", "2i", 0.2559, 0.4109, 0.39], ["O", "2i", 0.2565, 0.6485, 0.4915], ["O", "2i", 0.2593, 0.0279, 0.783], ["O", "2i", 0.2642, 0.5564, 0.991], ["O", "2i", 0.4304, 0.7115, 0.9198]]}}, "measured": ["Measured at an unlisted temperature: a = 7.920 Å, b = 8.550 Å, c = 11.360 Å, α = 76.02°, β = 82.46° and γ = 64.20° (Gales et al., Acta Crystallographica C, 2001; COD 2012293). The relaxed volume is 8.3% smaller. In the measured cell, the relaxed fractional coordinates put every atom but H within 0.17 Å of its measured place, and every H within 0.34 Å. A measured place of H is often rough, above all where it was found with X-rays, which hardly see H and put it too near the atom that it is bonded to."], "notes_on_the_results": {"notes": ["DFT reaches this structure both by itself and after a learned potential has taken the relaxation's first steps. No distortion of lower symmetry was looked for, except any that an order of spins or orbitals brings, so the crystal may be unstable against one.", "Its volume ends 8% smaller than in the measured structure from which it began. The calculation leaves out thermal and zero-point expansion.", "The strongest bonds, judged by their lengths, form separate C₁₅H₁₄O₅ groups, and the shortest contact between those is H–O at 1.54 Å. Between atoms other than H it is O–O at 2.56 Å.", "No moments survive from a start with parallel spins.", "The band gap is indirect, from the zone-boundary point k = (0.5, 0.5, 0.5) to a point near k = (0.17, 0.02, −0.22). The least direct gap lies at a point near k = (0.37, 0.13, −0.08). Here k is in the reciprocal axes of the conventional cell."]}, "run_times": {"relaxation_and_ground_state": ["The learned potential PET-MAD, first guess at the structure, which DFT may not use (68 atoms): 43 s on 4 vCPUs (Intel Xeon).", "r²SCAN+rVV10 single point, 2 runs (68 atoms, 18 k-points, spin-polarised): 8 to 12 s each on 16 vCPUs (AMD EPYC).", "r²SCAN+rVV10 relaxation, 5 runs (68 atoms): from 6 s (18 k-points, 2 steps) to 63 s (18 k-points, 19 steps) on 16 vCPUs, summing to 2.6 min.", "r²SCAN+rVV10 single point with band energies, 2 runs (68 atoms, 18 k-points): 11 s (bands at 52 k-points) and 29 s (bands at 89 k-points) on 16 vCPUs.", "Together these used 61 vCPU-minutes."]}}